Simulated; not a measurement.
{"formula": "Ga2SbAs", "space_group": "I-42d", "property": "surface energy and band edges", "of": {"face": "(1 0 1)", "terminations": ["half a plane of Sb, with Ga at 0.66 Å beneath it as cut", "half a plane of Sb, with Ga at 0.79 Å beneath it as cut"]}, "method": {"name": "r²SCAN+rVV10 on a slab, with HSE06 for the band edges that are marked so", "program": "dft", "known_error": "In our tests on ten faces, ionisation energies were on average 0.4 eV off in HSE06 and 0.8 in r²SCAN, and up to 1.1 and 1.7 too low (MgO), and seven faces' affinities 0.3 and 0.4 eV off on average, and up to 0.9 and 1.2; the surface energy is untested."}, "notes": ["The cut leaves half of one plane on each side, and a face that ends in a whole plane can have very different values.", "The cut breaks 7.8 Ga–Sb (2.63 Å) and 2.6 Ga–As (2.46 Å) bonds per nm², for the two new faces together.", "The slab's two sides differ, so its energy and stress are their means, and any pair of numbers is in the order of the terminations.", "The slab is bare and stoichiometric. A learned potential (PET-OMat) chose its cut and starting positions, from which r²SCAN+rVV10 relaxed it, with its middle held. A reconstruction may have been missed.", "The remaining notes are on the crystal's structure and ground state.", "Without spin–orbit coupling, a narrow gap in r²SCAN+rVV10 of a compound of Sb, Te, Hg or Tl can be too wide as well as too narrow.", "With spin–orbit coupling a gap in r²SCAN+rVV10 is usually too narrow, so it needn't be nearer the real one than the gap without."], "caution": "Some of these results are doubtful; see the notes after them.", "values": {"mean_surface_energy_J_per_m2": 0.94, "ionisation_energy_eV": [4.56, 4.71], "electron_affinity_eV": [3.86, 4.02], "ionisation_energy_hse06_eV": [4.67, 4.83], "electron_affinity_hse06_eV": [3.6, 3.76], "mean_tensile_surface_stress_averaged_over_directions_N_per_m": 1.3, "outer_atoms_move_out_from_slab_middle_A": [{"Sb": -0.08}, {"Sb": -0.13}]}, "structure": {"cell": {"a": 5.88, "c": 11.717}, "sites": [["Ga", "8d", 0.2749, 0.25, 0.125], ["Sb", "4a", 0, 0, 0], ["As", "4b", 0, 0, 0.5]], "relaxed_in": "r²SCAN+rVV10", "starting_structure": "a calculated one from the Alexandria database", "slab": {"atoms": 64, "thickness_A": 21.0, "surface_cell": {"a": 5.88, "b": 13.11, "gamma": 90.0}}}, "ground_state": {"method": "r²SCAN+rVV10", "program": "dft", "energy_above_hull_meV_per_atom": 17, "magnetic_order": "none"}, "notes_on_the_results": {"notes": ["Relaxing forms new Sb–Sb bonds of 2.91 Å.", "It moves Ga atoms by up to 1.4 Å, so the values are of a face that has rearranged, and may no longer end as it was cut.", "The values leave out spin–orbit coupling, which takes the crystal's gap from 0.70 to 0.55 eV, and can move both band edges.", "Another cut of this face gives 1.07 J/m², as the mean of its two sides.", "Another cut of this face gives 1.16 J/m²."]}, "run_times": {"this_property": ["The learned potential PET-OMat, first guess at the structure, which DFT may not use (8 atoms): 9 s on 4 vCPUs (AMD EPYC).", "The learned potential PET-OMat, screening and relaxations of candidate slabs, 4 runs (at most 128 atoms): from 45 s (1 face) to 3.3 min (13 faces) on 16 vCPUs, summing to 6.1 min.", "r²SCAN+rVV10 relaxation in a fixed cell, 11 runs (cell with vacuum): from 31 s (24 atoms, 16 k-points, 4 steps) to 2.9 min (48 atoms, 8 k-points, 14 steps) on 16 vCPUs (AMD EPYC), summing to 16 min.", "r²SCAN+rVV10 single point, 19 runs: from 17 s (24 atoms, 12 k-points, cell with vacuum) to 6.9 min (64 atoms, 50 k-points, cell with vacuum) on 16 vCPUs (AMD EPYC), summing to 25 min.", "r²SCAN+rVV10 single point, 6 runs: from 15 s (8 atoms, 144 k-points) to 59 s (16 atoms, 105 k-points) on 4 vCPUs (AMD EPYC), summing to 3.2 min.", "r²SCAN+rVV10 single point with band energies, 4 runs (cell with vacuum): from 65 s (32 atoms, 25 k-points, bands at 28 k-points) to 3.3 min (64 atoms, 15 k-points, bands at 22 k-points) on 16 vCPUs (AMD EPYC), summing to 8.3 min.", "r²SCAN+rVV10 single point with band energies, 2 runs (8 atoms, bands at 1 k-point): 8 s (75 k-points) and 9 s (5×5×5 k-mesh) on 4 vCPUs (AMD EPYC).", "HSE06 single point with band energies (8 atoms, 75 k-points, bands at 3 k-points): 31 s on 16 vCPUs (Intel Xeon).", "HSE06 single point, 3 runs (24 atoms, cell with vacuum): from 6.7 min (9 k-points) to 14 min (12 k-points) on 16 vCPUs (AMD EPYC), summing to 28 min.", "HSE06 single point, 2 runs (48 atoms, 6 k-points, cell with vacuum): 31 to 45 min each on 32 vCPUs (AMD EPYC).", "Together these used 63 vCPU-hours.", "These runs were for 5 cuts of its faces together."]}}